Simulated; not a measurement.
{"material": "Au(001) on Nb-ended NbB₂(0001) (aluminium diboride structure)", "family": "metal films on borides", "design": {"metal": "Au(001)", "substrate": "NbB2(0001):Nb"}, "interface": "Au(001) on Nb-ended NbB₂(0001) (aluminium diboride structure)", "metal_structure": "fcc", "model": "A clean film on a clean face, at 0 K. It is strained to a common cell with at least six of its atoms to a layer, and never to a smaller one or a multiple of that, even where the two lattices match, so it usually meets the face at many different sites. The work of adhesion is the work to part them, or twice the metal's surface energy if that is less. The contact angle follows from it by the Young–Dupré equation.", "method": "r²SCAN+rVV10 with PAW at 450 eV, in the DFT code. The learned potential PET-MAD searched for the face's reconstruction and the film's placing, and DFT relaxed the lowest that it found, with the ceramic's lower half held and the film's outer layers rigid. There is no dipole correction. Each material's crystal and surface energy, and an insulator's band edges, were calculated once beforehand, and aren't among this design's timed runs.", "check_against_measurements": {"summary": "The work of adhesion was compared with published wetting, mostly read at second hand (Samsonov 1973, Passerone 2006 and 2007, and others). Nearly all is of liquid drops, whose works were divided by 0.78, the median ratio of the liquids' measured tensions to the calculated surface energies. On 18 pairs, changes were 1.21 J/m² off, against 1.36 for predicting none. All 18 were calculated to wet fully, though 13 were measured at over 90°, perhaps on oxidised faces. Each value is then twice the metal's surface energy, whatever the substrate. With one disputed pair, Cu on TiB₂, the method is no better than predicting no change. The height is unchecked. Those pairs are all on TiB₂, ZrB₂ and HfB₂, so the other borides are unchecked, as are films of Sb, Bi and compounds.", "properties": {"work of adhesion": {"bar": "missed, with an error in a change of 1.21 J/m² where at most 0.45 was allowed, and 55% of signs right where 80% were needed", "least_change_taken_as_resolved": "1.3 J/m²"}}}, "known_limit": "The work to part is the strained film's, while the metal's surface energy is the unstrained one. The contact angle, the cap on the work of adhesion and any interface energy therefore mix the two, and may be biased where the strain changes the film's area by over 5%, as it does in this cell. The size of that bias wasn't calculated.", "caution": "Some of these results are doubtful; see the notes after them.", "work_of_adhesion_J_per_m2": 2.79, "work_to_part_J_per_m2": 3.94, "work_to_part_before_sides_relax_J_per_m2": 4.26, "work_to_part_by_PET_MAD_J_per_m2": 3.32, "given_back_as_sides_relax_J_per_m2": {"film": 0.26, "ceramic": 0.06}, "contact_angle_degrees": 0, "metal_surface_energy_J_per_m2": 1.39, "ceramic_surface_energy_mean_of_both_faces_J_per_m2": 3.32, "first_layer_above_highest_ceramic_atom_angstrom": 2.17, "first_layer_to_nearest_ceramic_atom": {"Au–B": {"least_angstrom": 3.7, "mean_angstrom": 3.81, "film_atoms": 11, "film_atoms_near_the_least": 11, "near_means_within_angstrom": 0.35}, "Au–Nb": {"least_angstrom": 2.64, "mean_angstrom": 2.72, "film_atoms": 11, "film_atoms_near_the_least": 11, "near_means_within_angstrom": 0.35}}, "in_the_top_angstrom_of_a_cell_of_the_bare_face": "1 Nb", "area_angstrom2": 99.9, "film_principal_strains": [0.0691, 0.0101], "angle_as_laid_between_film_shortest_in_plane_bond_and_face_shortest_repeat_degrees": 13.9, "k_mesh": [3, 3, 1], "structure_relaxed_by_PET_MAD": {"cell_angstrom": [[-9.299, 0.0, 0.0], [3.1, -10.738, 0.0], [0.0, 0.0, 27.613]], "elements": ["B", "B", "B", "B", "B", "B", "B", "B", "B", "B", "B", "B", "B", "B", "B", "B", "B", "B", "B", "B", "B", "B", "B", "B", "Nb", "Nb", "Nb", "Nb", "Nb", "Nb", "Nb", "Nb", "Nb", "Nb", "Nb", "Nb", "B", "B", "B", "B", "B", "B", "B", "B", "B", "B", "B", "B", "B", "B", "B", "B", "B", "B", "B", "B", "B", "B", "B", "B", "Nb", "Nb", "Nb", "Nb", "Nb", "Nb", "Nb", "Nb", "Nb", "Nb", "Nb", "Nb", "B", "B", "B", "B", "B", "B", "B", "B", "B", "B", "B", "B", "B", "B", "B", "B", "B", "B", "B", "B", "B", "B", "B", "B", "Nb", "Nb", "Nb", "Nb", "Nb", "Nb", "Nb", "Nb", "Nb", "Nb", "Nb", "Nb", "Au", "Au", "Au", "Au", "Au", "Au", "Au", "Au", "Au", "Au", "Au", "Au", "Au", "Au", "Au", "Au", "Au", "Au", "Au", "Au", "Au", "Au", "Au", "Au", "Au", "Au", "Au", "Au", "Au", "Au", "Au", "Au", "Au", "Au", "Au", "Au", "Au", "Au", "Au", "Au", "Au", "Au", "Au", "Au"], "positions_angstrom": [[-4.65, -6.264, 5.5], [-6.2, -3.58, 5.5], [-7.75, -0.895, 5.5], [-1.55, -6.264, 5.5], [-3.1, -3.58, 5.5], [-4.65, -0.895, 5.5], [-3.1, -8.948, 5.5], [1.55, -6.264, 5.5], [-0.0, -3.58, 5.5], [-1.55, -0.895, 5.5], [-0.0, -8.948, 5.5], [-6.2, -8.948, 5.5], [-3.1, -7.159, 5.5], [-4.65, -4.474, 5.5], [-6.199, -1.79, 5.5], [0.0, -7.159, 5.5], [-1.55, -4.474, 5.5], [-3.1, -1.79, 5.5], [-1.55, -9.843, 5.5], [-6.199, -7.159, 5.5], [-7.749, -4.474, 5.5], [0.0, -1.79, 5.5], [1.55, -9.843, 5.5], [-4.65, -9.843, 5.5], [-4.65, -8.054, 7.157], [-6.199, -5.369, 7.157], [-7.749, -2.685, 7.157], [-1.55, -8.054, 7.157], [-3.1, -5.369, 7.157], [-4.65, -2.685, 7.157], [-6.199, -0.0, 7.157], [1.55, -8.054, 7.157], [0.0, -5.369, 7.157], [-1.55, -2.685, 7.157], [-3.1, -0.0, 7.157], [-0.0, -0.0, 7.157], [-4.65, -6.264, 8.788], [-6.199, -3.579, 8.788], [-7.749, -0.895, 8.788], [-1.55, -6.264, 8.788], [-3.1, -3.579, 8.788], [-4.65, -0.895, 8.788], [-3.1, -8.948, 8.788], [1.55, -6.264, 8.788], [0.0, -3.579, 8.788], [-1.55, -0.895, 8.788], [0.0, -8.948, 8.788], [-6.199, -8.948, 8.788], [-3.1, -7.158, 8.788], [-4.65, -4.474, 8.788], [-6.199, -1.79, 8.788], [0.0, -7.158, 8.788], [-1.55, -4.474, 8.788], [-3.1, -1.79, 8.788], [-1.55, -9.843, 8.788], [-6.199, -7.158, 8.788], [-7.749, -4.474, 8.788], [0.0, -1.79, 8.788], [1.55, -9.843, 8.788], [-4.65, -9.843, 8.788], [-4.65, -8.058, 10.461], [-6.203, -5.372, 10.454], [-7.743, -2.676, 10.471], [-1.552, -8.059, 10.47], [-3.092, -5.36, 10.455], [-4.647, -2.675, 10.465], [-6.197, 0.001, 10.479], [1.541, -8.065, 10.466], [0.003, -5.367, 10.464], [-1.539, -2.67, 10.468], [-3.103, 0.0, 10.479], [0.005, 0.002, 10.478], [-4.647, -6.258, 12.091], [-6.196, -3.578, 12.125], [-7.733, -0.897, 12.167], [-1.55, -6.255, 12.12], [-3.082, -3.552, 12.117], [-4.657, -0.903, 12.167], [-3.105, -8.952, 12.161], [1.538, -6.284, 12.124], [0.017, -3.56, 12.136], [-1.543, -0.891, 12.167], [-0.022, -8.965, 12.162], [-6.209, -8.956, 12.15], [-3.1, -7.158, 12.118], [-4.649, -4.473, 12.099], [-6.194, -1.786, 12.163], [-0.011, -7.178, 12.137], [-1.532, -4.452, 12.124], [-3.094, -1.779, 12.159], [-1.564, -9.843, 12.172], [-6.22, -7.184, 12.113], [-7.743, -4.48, 12.123], [0.022, -1.773, 12.161], [1.539, -9.849, 12.164], [-4.642, -9.835, 12.164], [-4.667, -7.983, 13.666], [-6.192, -5.413, 13.615], [-7.718, -2.726, 13.725], [-1.582, -8.008, 13.716], [-3.095, -5.329, 13.612], [-4.638, -2.745, 13.686], [-6.196, -0.002, 13.777], [1.508, -8.08, 13.728], [0.009, -5.371, 13.644], [-1.505, -2.673, 13.718], [-3.132, -0.02, 13.727], [0.028, 0.024, 13.704], [-2.025, -12.203, 16.018], [-6.145, -4.063, 15.904], [-3.245, -6.719, 15.865], [-4.305, -9.327, 15.965], [-5.093, -11.928, 15.975], [-6.126, -14.579, 15.912], [-6.373, -7.102, 15.842], [-7.718, -10.384, 15.941], [0.153, -14.37, 15.83], [-9.432, -6.887, 15.904], [-1.284, -9.552, 15.979], [-0.217, -11.581, 18.03], [-1.233, -14.517, 18.14], [-1.502, -4.91, 17.978], [-2.193, -7.801, 18.13], [-3.119, -10.656, 18.138], [-4.062, -13.5, 18.126], [-5.006, -6.688, 18.133], [-5.994, -9.664, 18.103], [-6.908, -12.66, 17.996], [-7.855, -5.68, 17.949], [-8.689, -8.642, 18.042], [-2.138, -12.585, 20.063], [-6.083, -4.775, 20.063], [-3.266, -5.752, 20.063], [-4.111, -8.68, 20.063], [-4.956, -11.608, 20.063], [-5.802, -14.537, 20.063], [-6.929, -7.704, 20.063], [-7.774, -10.632, 20.063], [0.68, -13.561, 20.063], [-9.747, -6.728, 20.063], [-1.293, -9.656, 20.063], [-0.307, -11.608, 22.113], [-1.152, -14.537, 22.113], [-1.434, -4.775, 22.113], [-2.279, -7.704, 22.113], [-3.124, -10.632, 22.113], [-3.97, -13.561, 22.113], [-5.097, -6.728, 22.113], [-5.942, -9.656, 22.113], [-6.788, -12.585, 22.113], [-7.915, -5.752, 22.113], [-8.76, -8.68, 22.113]]}, "structure_relaxed_by_DFT": {"cell_angstrom": [[-9.299, 0.0, 0.0], [3.1, -10.738, 0.0], [0.0, 0.0, 27.613]], "elements": ["B", "B", "B", "B", "B", "B", "B", "B", "B", "B", "B", "B", "B", "B", "B", "B", "B", "B", "B", "B", "B", "B", "B", "B", "Nb", "Nb", "Nb", "Nb", "Nb", "Nb", "Nb", "Nb", "Nb", "Nb", "Nb", "Nb", "B", "B", "B", "B", "B", "B", "B", "B", "B", "B", "B", "B", "B", "B", "B", "B", "B", "B", "B", "B", "B", "B", "B", "B", "Nb", "Nb", "Nb", "Nb", "Nb", "Nb", "Nb", "Nb", "Nb", "Nb", "Nb", "Nb", "B", "B", "B", "B", "B", "B", "B", "B", "B", "B", "B", "B", "B", "B", "B", "B", "B", "B", "B", "B", "B", "B", "B", "B", "Nb", "Nb", "Nb", "Nb", "Nb", "Nb", "Nb", "Nb", "Nb", "Nb", "Nb", "Nb", "Au", "Au", "Au", "Au", "Au", "Au", "Au", "Au", "Au", "Au", "Au", "Au", "Au", "Au", "Au", "Au", "Au", "Au", "Au", "Au", "Au", "Au", "Au", "Au", "Au", "Au", "Au", "Au", "Au", "Au", "Au", "Au", "Au", "Au", "Au", "Au", "Au", "Au", "Au", "Au", "Au", "Au", "Au", "Au"], "positions_angstrom": [[-4.65, -6.264, 5.5], [-6.2, -3.58, 5.5], [-7.75, -0.895, 5.5], [-1.55, -6.264, 5.5], [-3.1, -3.58, 5.5], [-4.65, -0.895, 5.5], [-3.1, -8.948, 5.5], [1.55, -6.264, 5.5], [-0.0, -3.58, 5.5], [-1.55, -0.895, 5.5], [-0.0, -8.948, 5.5], [-6.2, -8.948, 5.5], [-3.1, -7.159, 5.5], [-4.65, -4.474, 5.5], [-6.199, -1.79, 5.5], [0.0, -7.159, 5.5], [-1.55, -4.474, 5.5], [-3.1, -1.79, 5.5], [-1.55, -9.843, 5.5], [-6.199, -7.159, 5.5], [-7.749, -4.474, 5.5], [0.0, -1.79, 5.5], [1.55, -9.843, 5.5], [-4.65, -9.843, 5.5], [-4.65, -8.054, 7.157], [-6.199, -5.369, 7.157], [-7.749, -2.685, 7.157], [-1.55, -8.054, 7.157], [-3.1, -5.369, 7.157], [-4.65, -2.685, 7.157], [-6.199, -0.0, 7.157], [1.55, -8.054, 7.157], [0.0, -5.369, 7.157], [-1.55, -2.685, 7.157], [-3.1, -0.0, 7.157], [0.0, -0.0, 7.157], [-4.65, -6.264, 8.788], [-6.199, -3.579, 8.788], [-7.749, -0.895, 8.788], [-1.55, -6.264, 8.788], [-3.1, -3.579, 8.788], [-4.65, -0.895, 8.788], [-3.1, -8.948, 8.788], [1.55, -6.264, 8.788], [0.0, -3.579, 8.788], [-1.55, -0.895, 8.788], [0.0, -8.948, 8.788], [-6.199, -8.948, 8.788], [-3.1, -7.158, 8.788], [-4.65, -4.474, 8.788], [-6.199, -1.79, 8.788], [0.0, -7.158, 8.788], [-1.55, -4.474, 8.788], [-3.1, -1.79, 8.788], [-1.55, -9.843, 8.788], [-6.199, -7.158, 8.788], [-7.749, -4.474, 8.788], [0.0, -1.79, 8.788], [1.55, -9.843, 8.788], [-4.65, -9.843, 8.788], [-4.654, -8.059, 10.444], [-6.206, -5.376, 10.44], [-7.745, -2.677, 10.45], [-1.556, -8.062, 10.452], [-3.095, -5.362, 10.439], [-4.649, -2.679, 10.442], [-6.201, -0.001, 10.456], [1.536, -8.066, 10.45], [-0.0, -5.368, 10.448], [-1.54, -2.672, 10.446], [-3.106, -0.002, 10.453], [0.002, 0.001, 10.451], [-4.648, -6.258, 12.072], [-6.198, -3.581, 12.099], [-7.736, -0.898, 12.136], [-1.551, -6.257, 12.103], [-3.079, -3.55, 12.087], [-4.658, -0.906, 12.134], [-3.111, -8.955, 12.132], [1.532, -6.284, 12.107], [0.017, -3.56, 12.113], [-1.544, -0.891, 12.134], [-0.029, -8.968, 12.136], [-6.214, -8.956, 12.126], [-3.105, -7.159, 12.094], [-4.654, -4.478, 12.077], [-6.195, -1.786, 12.129], [-0.019, -7.178, 12.117], [-1.532, -4.452, 12.103], [-3.095, -1.782, 12.127], [-1.568, -9.844, 12.143], [-6.229, -7.187, 12.092], [-7.747, -4.481, 12.106], [0.022, -1.773, 12.13], [1.532, -9.85, 12.134], [-4.648, -9.835, 12.137], [-4.67, -7.983, 13.629], [-6.198, -5.418, 13.585], [-7.718, -2.719, 13.687], [-1.591, -8.014, 13.683], [-3.097, -5.323, 13.571], [-4.642, -2.747, 13.643], [-6.199, -0.008, 13.719], [1.494, -8.079, 13.688], [0.002, -5.369, 13.62], [-1.51, -2.672, 13.669], [-3.128, -0.022, 13.678], [0.017, 0.02, 13.659], [-2.097, -12.212, 15.966], [-6.158, -4.091, 15.884], [-3.283, -6.652, 15.848], [-4.182, -9.296, 15.925], [-5.094, -11.884, 15.933], [-6.117, -14.544, 15.885], [-6.415, -7.135, 15.807], [-7.731, -10.457, 15.917], [0.181, -14.357, 15.783], [-9.461, -6.887, 15.89], [-1.223, -9.579, 15.949], [-0.23, -11.652, 17.941], [-1.242, -14.516, 18.047], [-1.502, -4.926, 17.89], [-2.189, -7.823, 18.031], [-3.11, -10.66, 18.071], [-4.062, -13.474, 18.041], [-5.016, -6.697, 18.054], [-5.983, -9.6, 17.987], [-6.884, -12.62, 17.936], [-7.857, -5.66, 17.866], [-8.696, -8.675, 17.971], [-2.139, -12.583, 19.913], [-6.084, -4.774, 19.913], [-3.267, -5.75, 19.913], [-4.112, -8.678, 19.913], [-4.957, -11.607, 19.913], [-5.803, -14.535, 19.913], [-6.93, -7.702, 19.913], [-7.775, -10.631, 19.913], [0.678, -13.559, 19.913], [-9.748, -6.726, 19.913], [-1.294, -9.654, 19.913], [-0.308, -11.607, 21.963], [-1.153, -14.535, 21.963], [-1.435, -4.774, 21.963], [-2.28, -7.702, 21.963], [-3.126, -10.631, 21.963], [-3.971, -13.559, 21.963], [-5.098, -6.726, 21.963], [-5.944, -9.654, 21.963], [-6.789, -12.583, 21.963], [-7.916, -5.75, 21.963], [-8.762, -8.678, 21.963]]}, "work_of_adhesion_is_capped": "The calculated work to part is larger than the metal's own work of cohesion, so the work of adhesion is the latter. The work to part is the interface's, and a margin of under about 0.1 J/m² doesn't settle which would break first.", "notes_on_the_results": {"warnings": ["The first layer's atoms have moved sideways against one another by 0.6 Å in rms, so that layer has turned or rearranged under the rest of the film, and the results are for that structure. In PET-MAD this placing takes 3.32 J/m² to part, against a median of 3.32 for all 16."]}, "run_times": ["search of a film's placings with PET-MAD (152 atoms): 100 s on 16 vCPUs (Intel Xeon).", "r²SCAN+rVV10 relaxation of a slab, 5 runs (44 to 152 atoms): 39 to 925 s each on 16 vCPUs (AMD EPYC, Intel Xeon)."]}